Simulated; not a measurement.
{"formula": "AgCuAs2O6", "space_group": "C2/c", "property": "refractive index and optical absorption", "method": {"name": "r²SCAN by independent particles, moved to HSE06's gap, without excitons, local fields, phonons or spin–orbit coupling", "program": "dft", "known_error": "In our tests on 54 crystals with direct gaps over 1.2 eV, it missed the refractive index measured below the gap by 3% on average, while Abbe numbers were about a quarter too high, and absorption near the edge was often only half the measured."}, "notes": ["The onsets share the error of HSE06's gap. In our tests on 80 compounds of Cu or Ag, HSE06 missed the measured gap by 0.35 eV on average, and was usually too narrow.", "The remaining notes are on the crystal's structure and ground state.", "r²SCAN binds monovalent Cu in oxides too weakly against divalent Cu and the metal, by about 0.1 eV for each Cu atom in our test against measurement. So it makes Cu₂O unstable against CuO and Cu, though the real one is stable.", "r²SCAN puts Cu's and Ag's filled d levels too high, so such a compound's gap is typically 0.8 to 1.5 eV too narrow, and can close."], "caution": "Some of these results are doubtful; see the notes after them.", "structure": {"cell": {"a": 10.716, "b": 10.468, "c": 5.182, "beta": 106.85}, "sites": [["Ag", "4e", 0, 0.0991, 0.25], ["Cu", "4e", 0, 0.7402, 0.25], ["As", "8f", 0.2007, 0.4125, 0.2078], ["O", "8f", 0.1198, 0.2787, 0.0983], ["O", "8f", 0.1382, 0.0901, 0.6966], ["O", "8f", 0.1404, 0.4618, 0.4753]], "relaxed_in": "r²SCAN", "starting_structure": "a calculated one from the Alexandria database"}, "values": {"refractive_index_at_long_wavelengths": 2.1, "electronic_permittivity": 4.4, "refractive_index_at_589_nm": 2.06, "refractive_index_at_589_nm_by_polarisation": {"at 13° from c": 1.95, "along b": 2.03, "at 30° from a": 2.2}, "birefringence_at_long_wavelengths": 0.143, "birefringence_at_589_nm": 0.245, "abbe_number": null, "onset_of_direct_absorption_at_1_per_μm_eV": 1.38, "onset_above_band_gap_eV": 0.01, "onset_of_direct_absorption_at_10_per_μm_eV": 2.81, "direct_absorption_at_589_nm_per_μm": 7.9, "efficiency_of_an_ideal_solar_cell_0.5_μm_thick_by_direct_absorption_percent": 31.9}, "ground_state": {"method": "r²SCAN", "program": "dft", "energy_above_hull_meV_per_atom": 97, "magnetic_order": "none"}, "notes_on_the_results": {"notes": ["Every transition is moved up by 1.02 eV, which makes the least direct gap 1.37 eV, as in HSE06. That is also its band gap.", "The transition across r²SCAN's least direct gap, at Γ, is weak: its Kane energy 2|p|²/m is 0.05 eV, as a mean over polarisations. No transition at that point up to 3.0 eV higher has a mean Kane energy of 1 eV.", "Some polarisation reaches 1 per μm at 1.37 eV, and at 1.68 eV all of them do, a spread of 0.31 eV. The first polarisation lies along b and the last at 46° from c, 90° apart.", "Up to 8 eV, the mean ε₂, smoothed by 0.1 eV, has peaks of 1.8 at 1.9 eV, 1.5 at 3.0 eV and 2.2 at 6.4 eV.", "Light of 589 nm lies above the direct gap, so the index there is the real part of a complex one, which we haven't tested and which can change fast with the wavelength. The mean index doesn't rise from 656 nm to 486, where it is 2.18 and 2.06, so it has no Abbe number.", "Sunlight (AM1.5G) offers 34.1 mA/cm² above the band gap of 1.37 eV, of which a film 500 nm thick on a mirror, with no reflection at its front, absorbs 32.4. With only the radiative loss of a perfect absorber with that gap, a film's efficiency would be 31.9%. That is as uncertain as the absorption near the edge.", "The shift exceeds the gap that it corrects, so the strength of the absorption near the edge is uncertain."]}, "run_times": {"this_property": ["HSE06 single point with band energies (20 atoms, 75 k-points, bands at 6 k-points): 45 s on 16 vCPUs (AMD EPYC).", "r²SCAN single point with independent-particle optics (20 atoms, 147 k-points, 164 bands, k·p interpolation between the k-points): 38 s on 16 vCPUs (AMD EPYC).", "r²SCAN single point with independent-particle optics (20 atoms, 147 k-points, 1 k-point for the optics, 24 empty bands): 18 s on 16 vCPUs (AMD EPYC).", "Together these used 27 vCPU-minutes."]}}